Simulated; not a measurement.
{"case": "Cl as an interstitial at the interface of NiSi₂(111) on Si(111), type A", "method": "The results below are calculated by density functional theory, and not measured. Each follows the name of its functional. The learned potential PET-MAD relaxed 169 starting structures. From its lowest, the roomiest holes and displacements of the best, r²SCAN in our DFT code (PAW, 500 eV, Gaussian smearing of 0.1 eV) relaxed 37 to 0.02 eV/Å on a shifted 3×3 k-mesh, and gave the listed sites' values on 6×6. The slab has a dipole correction. Its two ends are held, at the distance that PET-MAD's relaxation or else the clean cell gave, unless r²SCAN's stress across it was over 0.3 GPa and so reset that. HSE06, also in our DFT code, ran on the whole cell at r²SCAN's structures. Its value is its difference from r²SCAN on 4×4, added to r²SCAN's. Taking that on 3×3 instead moves the energies and shifts that are given by up to 0.04 eV. For 3 of HSE06's sites our DFT code warned that a state with a gap or unpaired electrons might lie lower, which wasn't pursued. Band edges are the bulk crystal's in the same functional, placed in the cell by the potential at its atoms. For the lower density, only each region's lowest site, and any undistorted rival of a distorted one, were relaxed again by r²SCAN in a wider cell, with spin where they had it and values on 3×3. The meshes leave a change of under about 0.03 eV between the densities unresolved. A site has spin only where a moment is given. Nothing has spin–orbit coupling.", "check_against_measurements": "This method failed its check against measurements: r²SCAN missed 14 segregation and partition energies at silicides and germanides by 0.46 eV (root mean square), against 0.28 eV for guessing zero, though nearly all of those rest on one study each and about half weren't at equilibrium. Its shifts at the lowest site missed 22 measured changes in the effective barrier, mostly at unknown densities of dopant, by 0.26 eV, against 0.29 eV for guessing no change, and had the right sign for only 11 of the 15 that were 0.1 eV or more. No measurement tested the segregation energy from the semiconductor's interior, which site is lowest, the barriers themselves, or any value in HSE06 or at the lower density.", "numerical_checks": "In 24 cases at contacts, r²SCAN single points in VASP came within 0.08 eV of our DFT code's for one segregation energy each and any shift, and a finer k-mesh moved those by up to 0.04 eV. A longer search found no lower site for that energy but for a form of Se in Si that only a dense sheet can take. A slab thinner by a fifth moved four dopants' energies at one contact by up to 0.07 eV from the semiconductor's interior and 0.13 eV from the metal's.", "limits": "This is one ordered interface at 0 K, with one dopant atom in each cell. It has no steps, dislocations, vacancies, clusters or second phases, which can dominate a real sample, and nothing tests whether so much of the dopant would dissolve.", "interface": "Calculated figures here are r²SCAN's, unless another method is named. NiSi₂ (fluorite type, space group Fm-3m, with a = 5.39 Å before straining) is laid with its (111) face on Si(111), and its [1 0 −1] direction along the semiconductor's [1 0 −1]. The semiconductor has r²SCAN's own lattice, and the contact is strained to fit it, by +1.1% both along that direction and across it. That leaves it under a mean tension of 2.3 GPa, which a relaxed film lacks. That stress lowers a dopant's energy inside the contact by about 0.07 eV for each 5 Å³ that it adds, and does the opposite for one that shrinks the crystal. The Si ends in a plane of 4 Si. The next plane has 4 Si, and the one over it 4 Ni. The bonds from the semiconductor to the contact, up to 1.2 times the sum of the covalent radii, are 4 Si–Si of 2.34 Å. In type A the two crystals have the same orientation. Each Ni atom at the interface has seven Si neighbours. The slab has 29 Å of the semiconductor under 14 Å of the contact. The contact's far face is held on the strained crystal's sites, and is bare. Hydrogen closes every bond of the semiconductor's far face. The learned potential PET-MAD searched over where each crystal ends and how the two lie, with single atoms of Ni and Si added or removed, and r²SCAN relaxed 3 of its lowest structures. The lowest of those was taken. Short anneals with that potential then found no lower arrangement of the same atoms. The search may have missed a lower structure, and kept only abrupt ones, so any mixing or further reaction of the two crystals is left out. The structure wasn't compared with a measured one.", "definitions": "The segregation energy is that of the cell with Cl on the lowest site found at the interface, less that with it on the lowest found in one side's interior, both as an interstitial. It is negative where the dopant prefers the interface, which reaches from about 3.1 Å under the boundary to 3.4 Å over it. The boundary is the height at which Si, below, meets NiSi₂. The energies in sites count from that lowest site at the interface. Every cell is neutral and has one dopant, so in an interior too the dopants form a sheet. Its carriers can pass to the other side, 1 to 2 nm away, so that reference isn't a bulk crystal's at a set Fermi level. The shift is the doped cell's barrier for electrons less the clean cell's, from the electrostatic potential at the deep atoms of each side, so that it includes any band bending in the first 1 to 2 nm. The barrier for holes changes by as much the other way. A barrier lies between the Fermi level and a band edge of bulk Si, and is negative where the Fermi level is in that band. Cl was also tried in place of Ni or Si, with DFT only where the potential put that near the lowest. Sites that replace different atoms are compared at the chemical potentials that the crystals Si and NiSi₂ set.", "warnings": ["Some of these results are doubtful; see the notes after them."], "dopant_density_in_1e14_per_cm2": 1.95, "segregation_energy_eV": {"from the interior of Si": {"r2SCAN": -0.51, "HSE06": -0.64}, "from the interior of NiSi₂": {"r2SCAN": -3.22, "HSE06": -3.1}}, "electron_barrier_shift_eV": {"r2SCAN": 0.01, "HSE06": 0.01}, "lowest_site_at_the_interface": {"relaxed_in": "r2SCAN", "place": "the interface", "sort": "as an interstitial", "height_over_the_boundary_A": 0.3, "neighbours": "1 Ni at 2.11 Å and 1 Si at 2.19 Å", "largest_move_of_another_atom_A": 0.7}, "partition_energy_eV": {"inside NiSi₂ less inside Si": {"r2SCAN": 2.72, "HSE06": 2.46}}, "barriers_eV": {"r2SCAN": {"clean": {"for electrons": 0.53, "for holes": 0.25}, "doped": {"for electrons": 0.54, "for holes": 0.24}}, "HSE06": {"clean": {"for electrons": 0.71, "for holes": 0.44}, "doped": {"for electrons": 0.72, "for holes": 0.43}}}, "at_a_lower_density_in_r2SCAN": {"dopant_density_in_1e14_per_cm2": 0.49, "segregation_energy_eV": {"from the interior of Si": -0.43, "from the interior of NiSi₂": -3.17}, "electron_barrier_shift_eV": 0.01, "neighbours_at_the_interface": "1 Ni at 2.10 Å and 1 Si at 2.20 Å"}, "over_all_sorts_of_site_in_r2SCAN": {"lowest_sort": {"at the interface": "in place of Si", "inside Si": "as an interstitial", "inside NiSi₂": "in place of Si"}, "segregation_energy_eV": {"from the interior of Si": -1.31, "from the interior of NiSi₂": -1.75}, "electron_barrier_shift_eV": -0.24}, "sites": [{"relaxed_in": "r2SCAN", "place": "the interior of Si", "sort": "as an interstitial", "height_over_the_boundary_A": -15.7, "neighbours": "2 Si at 2.19 Å", "largest_move_of_another_atom_A": 0.7, "counts_as_the_interface": false, "energy_eV": {"r2SCAN": 0.51, "HSE06": 0.64}, "raises_the_upper_ends_levels_against_the_lowers_by_eV": {"r2SCAN": 0.62}}, {"relaxed_in": "r2SCAN", "place": "the interface", "sort": "as an interstitial", "height_over_the_boundary_A": -3.1, "neighbours": "2 Si at 2.16 to 2.19 Å", "largest_move_of_another_atom_A": 0.7, "counts_as_the_interface": true, "energy_eV": {"r2SCAN": 0.21}, "electron_barrier_shift_eV": {"r2SCAN": -0.52}}, {"relaxed_in": "r2SCAN", "place": "the interface", "sort": "as an interstitial", "height_over_the_boundary_A": -2.4, "neighbours": "2 Si at 2.09 to 2.51 Å", "largest_move_of_another_atom_A": 1.0, "counts_as_the_interface": true, "energy_eV": {"r2SCAN": 0.53}, "electron_barrier_shift_eV": {"r2SCAN": -0.17}}, {"relaxed_in": "r2SCAN", "place": "the interface", "sort": "as an interstitial", "height_over_the_boundary_A": -0.2, "neighbours": "2 Si at 2.13 to 2.18 Å", "largest_move_of_another_atom_A": 0.7, "counts_as_the_interface": true, "energy_eV": {"r2SCAN": 0.29}, "electron_barrier_shift_eV": {"r2SCAN": -0.25}}, {"relaxed_in": "r2SCAN", "place": "the interface", "sort": "as an interstitial", "height_over_the_boundary_A": 0.3, "neighbours": "1 Ni at 2.11 Å and 1 Si at 2.19 Å", "largest_move_of_another_atom_A": 0.7, "counts_as_the_interface": true, "energy_eV": {"r2SCAN": 0.0, "HSE06": 0.0}, "electron_barrier_shift_eV": {"r2SCAN": 0.01, "HSE06": 0.01}}, {"relaxed_in": "r2SCAN", "place": "the first atomic layer of NiSi₂", "sort": "in place of Si", "height_over_the_boundary_A": 0.5, "neighbours": "1 Si at 2.14 Å and 2 Ni at 2.70 Å", "replaces_atom": 73, "moved_off_that_site_A": 0.7, "counts_as_the_interface": true, "energy_eV": {"r2SCAN": -0.81, "HSE06": -0.7}, "electron_barrier_shift_eV": {"r2SCAN": -0.24, "HSE06": -0.31}}, {"relaxed_in": "r2SCAN", "place": "the interior of NiSi₂", "sort": "as an interstitial", "height_over_the_boundary_A": 6.7, "neighbours": "1 Ni at 2.08 Å and 2 Si at 2.12 to 2.13 Å", "largest_move_of_another_atom_A": 0.7, "counts_as_the_interface": false, "energy_eV": {"r2SCAN": 3.22, "HSE06": 3.1}}, {"relaxed_in": "r2SCAN", "place": "the interior of NiSi₂", "sort": "in place of Si", "height_over_the_boundary_A": 7.3, "neighbours": "3 Ni at 2.27 to 2.43 Å and 1 Si at 2.49 Å", "replaces_atom": 92, "moved_off_that_site_A": 0.5, "counts_as_the_interface": false, "energy_eV": {"r2SCAN": 0.97}}, {"relaxed_in": "r2SCAN", "place": "the interior of NiSi₂", "sort": "in place of Si", "height_over_the_boundary_A": 7.8, "neighbours": "3 Ni at 2.29 to 2.45 Å and 1 Si at 2.49 Å", "replaces_atom": 92, "moved_off_that_site_A": 0.5, "counts_as_the_interface": false, "energy_eV": {"r2SCAN": 0.95}}], "change_in_an_electrons_potential_energy": {"about": "In r²SCAN, with the dopant on that lowest site: the median over the other atoms in slices of 4 Å, against the deep atoms of Si.", "height_over_the_boundary_A": [-30, -27, -22, -17, -14, -10, -6, -2, 2, 6, 10, 14], "eV": [0.0, 0.0, 0.0, 0.0, 0.0, 0.0, -0.01, -0.06, -0.14, -0.02, -0.01, -0.01]}, "structures": {"about": "Cartesian positions in Å, both relaxed in r²SCAN. The doped one has the lowest site at the interface, and began with the dopant in a hole of the clean one. Atoms count from 1.", "cell": [[7.6993, 0.0, 0.0], [-3.8496, 6.6678, 0.0], [0.0, 0.0, 59.6805]], "boundary_z": 38.21, "held_atoms": [1, 2, 8, 9, 15, 16, 22, 23, 29, 30, 31, 32, 117, 119, 120, 125, 127, 128, 133, 135, 136, 141, 143, 144], "clean": ["Si -1.917 3.330 7.995", "Si 0.008 4.442 8.755", "Si 0.009 4.441 11.109", "Si 1.934 5.553 11.896", "Si 1.935 5.552 14.252", "Si -3.840 6.664 15.038", "Si -3.839 6.663 17.395", "Si -3.842 6.665 7.995", "Si 1.932 1.108 8.755", "Si 1.934 1.107 11.109", "Si 3.859 2.219 11.896", "Si 3.860 2.219 14.252", "Si -1.915 3.330 15.038", "Si -1.914 3.330 17.395", "Si 1.932 3.331 7.995", "Si 3.857 4.442 8.754", "Si 3.859 4.441 11.109", "Si -1.916 5.553 11.896", "Si -1.915 5.552 14.252", "Si 0.010 6.664 15.038", "Si 0.011 6.664 17.395", "Si 0.008 6.664 7.995", "Si 5.782 1.108 8.755", "Si 5.784 1.107 11.109", "Si 0.009 2.219 11.896", "Si 0.010 2.218 14.252", "Si 1.935 3.330 15.038", "Si 1.936 3.330 17.395", "H -1.917 3.330 6.500", "H -3.842 6.665 6.500", "H 1.932 3.330 6.500", "H 0.008 6.664 6.500", "Si 1.935 1.107 18.181", "Si 1.936 1.107 20.538", "Si 3.861 2.218 21.324", "Si 3.862 2.218 23.681", "Si -1.913 3.329 24.467", "Si -1.912 3.329 26.825", "Si 0.013 4.441 27.611", "Si 0.014 4.440 29.968", "Si 1.938 5.552 30.753", "Si 0.011 4.441 18.181", "Si 0.012 4.441 20.538", "Si 1.936 5.552 21.324", "Si 1.937 5.552 23.681", "Si -3.837 6.663 24.467", "Si -3.837 6.663 26.825", "Si 1.937 1.107 27.610", "Si 1.939 1.106 29.968", "Si 3.863 2.218 30.753", "Si 5.785 1.107 18.181", "Si 5.786 1.107 20.538", "Si 0.011 2.218 21.324", "Si 0.012 2.218 23.681", "Si 1.937 3.329 24.467", "Si 1.938 3.329 26.825", "Si 3.862 4.441 27.610", "Si 3.863 4.440 29.968", "Si -1.912 5.552 30.753", "Si 3.860 4.441 18.181", "Si 3.861 4.441 20.538", "Si -1.914 5.552 21.324", "Si -1.912 5.552 23.681", "Si 0.012 6.663 24.467", "Si 0.013 6.663 26.825", "Si 5.787 1.107 27.610", "Si 5.788 1.106 29.968", "Si 0.013 2.218 30.753", "Si 1.939 5.551 33.111", "Si -3.836 6.663 33.896", "Si -3.832 6.661 36.256", "Si 1.942 1.105 37.035", "Si 1.973 1.087 39.379", "Si 3.864 2.217 33.111", "Si -1.912 3.329 33.896", "Si -1.907 3.327 36.256", "Si 0.017 4.439 37.035", "Si 0.048 4.421 39.379", "Si -1.911 5.551 33.111", "Si 0.013 6.663 33.896", "Si 0.018 6.661 36.256", "Si 5.791 1.105 37.035", "Si 5.822 1.087 39.379", "Si 0.014 2.218 33.111", "Si 1.938 3.329 33.896", "Si 1.943 3.327 36.256", "Si 3.866 4.439 37.035", "Ni -1.877 5.532 40.201", "Si -1.860 5.523 42.435", "Si 1.974 3.309 40.756", "Ni -3.786 6.634 43.185", "Si -3.802 6.644 45.497", "Si 0.060 4.414 43.909", "Ni 0.047 2.198 40.202", "Si 0.064 2.189 42.435", "Si 0.049 6.643 40.756", "Ni -1.861 3.300 43.185", "Si -1.877 3.310 45.497", "Si 1.985 1.080 43.909", "Ni 1.972 5.532 40.202", "Si 1.989 5.523 42.435", "Si -1.876 3.309 40.756", "Ni 0.064 6.634 43.185", "Si 0.048 6.644 45.497", "Si 3.910 4.414 43.909", "Ni 3.897 2.198 40.201", "Si 3.914 2.189 42.435", "Si -3.801 6.642 40.756", "Ni 1.989 3.301 43.185", "Si 1.973 3.310 45.497", "Si 5.835 1.080 43.909", "Si 3.898 4.421 39.379", "Ni 5.818 1.090 46.246", "Si 5.796 1.103 48.575", "Si -1.885 5.537 47.013", "Ni 3.867 2.217 49.332", "Si 3.862 2.220 51.662", "Si -3.835 6.663 50.129", "Ni 1.937 3.331 52.422", "Si 5.787 1.108 53.181", "Ni 3.893 4.424 46.246", "Si 3.871 4.437 48.575", "Si 0.040 2.203 47.013", "Ni 1.942 5.551 49.332", "Si 1.937 5.554 51.662", "Si -1.910 3.330 50.129", "Ni 0.012 6.665 52.422", "Si 3.862 4.442 53.181", "Ni 1.968 1.090 46.246", "Si 1.947 1.103 48.575", "Si 1.964 5.537 47.013", "Ni 0.017 2.217 49.332", "Si 0.013 2.220 51.662", "Si 0.015 6.663 50.129", "Ni -1.912 3.331 52.422", "Si 1.937 1.108 53.181", "Ni 0.044 4.424 46.246", "Si 0.022 4.437 48.575", "Si 3.889 2.203 47.013", "Ni -1.908 5.551 49.332", "Si -1.912 5.554 51.662", "Si 1.940 3.330 50.129", "Ni -3.837 6.665 52.422", "Si 0.012 4.442 53.181"], "doped": ["Si -1.917 3.330 7.717", "Si 0.008 4.442 8.477", "Si 0.014 4.463 10.832", "Si 1.939 5.577 11.618", "Si 1.944 5.593 13.976", "Si -3.830 6.708 14.760", "Si -3.826 6.725 17.118", "Si -3.842 6.665 7.717", "Si 1.932 1.108 8.476", "Si 1.939 1.129 10.832", "Si 3.864 2.243 11.618", "Si 3.869 2.259 13.976", "Si -1.905 3.373 14.761", "Si -1.901 3.390 17.119", "Si 1.932 3.331 7.717", "Si 3.857 4.442 8.476", "Si 3.864 4.463 10.832", "Si -1.910 5.577 11.618", "Si -1.906 5.593 13.976", "Si 0.019 6.707 14.762", "Si 0.024 6.724 17.121", "Si 0.008 6.664 7.717", "Si 5.782 1.108 8.477", "Si 5.788 1.129 10.832", "Si 0.014 2.243 11.618", "Si 0.019 2.260 13.975", "Si 1.944 3.373 14.761", "Si 1.948 3.390 17.119", "H -1.917 3.330 6.222", "H -3.842 6.665 6.222", "H 1.932 3.330 6.222", "H 0.008 6.664 6.222", "Si 1.948 1.170 17.905", "Si 1.953 1.187 20.264", "Si 3.879 2.303 21.045", "Si 3.884 2.321 23.401", "Si -1.893 3.432 24.195", "Si -1.889 3.448 26.554", "Si 0.039 4.572 27.316", "Si 0.044 4.596 29.667", "Si 1.962 5.690 30.491", "Si 0.024 4.504 17.907", "Si 0.029 4.520 20.266", "Si 1.955 5.634 21.049", "Si 1.960 5.651 23.407", "Si -3.816 6.763 24.201", "Si -3.811 6.778 26.562", "Si 1.968 1.225 27.337", "Si 1.975 1.240 29.695", "Si 3.893 2.346 30.513", "Si 5.799 1.170 17.905", "Si 5.804 1.187 20.264", "Si 0.029 2.300 21.054", "Si 0.034 2.316 23.414", "Si 1.961 3.431 24.195", "Si 1.966 3.448 26.554", "Si 3.888 4.558 27.355", "Si 3.893 4.570 29.721", "Si -1.875 5.689 30.491", "Si 3.874 4.505 17.902", "Si 3.878 4.522 20.260", "Si -1.897 5.635 21.049", "Si -1.893 5.651 23.407", "Si 0.034 6.769 24.180", "Si 0.039 6.788 26.534", "Si 5.808 1.226 27.337", "Si 5.812 1.241 29.695", "Si 0.044 2.377 30.422", "Si 1.965 5.703 32.856", "Si -3.801 6.877 33.521", "Si -3.795 6.962 35.847", "Si 1.965 1.226 36.857", "Si 1.895 0.872 39.306", "Si 3.898 2.350 32.885", "Si -1.859 3.469 33.634", "Si -1.855 3.467 36.001", "Si 0.055 4.536 36.884", "Si 0.064 4.272 39.274", "Si -1.869 5.700 32.856", "Si 0.048 6.795 33.698", "Si 0.054 6.769 36.085", "Si 5.844 1.223 36.857", "Si 5.927 0.873 39.306", "Si 0.049 2.410 32.757", "Si 1.958 3.471 33.635", "Si 1.966 3.470 36.002", "Si 3.907 4.769 36.499", "Ni -1.941 5.349 40.124", "Si -1.867 5.432 42.390", "Si 2.010 3.143 40.816", "Ni -3.780 6.584 43.193", "Si -3.806 6.604 45.499", "Si 0.067 4.334 43.940", "Ni 0.066 2.083 40.173", "Si 0.068 2.145 42.418", "Si 0.066 6.334 40.734", "Ni -1.846 3.230 43.215", "Si -1.877 3.263 45.510", "Si 1.999 0.998 43.908", "Ni 2.071 5.351 40.125", "Si 2.003 5.432 42.389", "Si -1.876 3.141 40.809", "Ni 0.070 6.532 43.167", "Si 0.045 6.580 45.490", "Si 3.918 4.351 43.912", "Ni 3.911 1.825 40.259", "Si 3.916 2.117 42.443", "Si -3.784 6.550 40.853", "Ni 1.984 3.233 43.218", "Si 1.966 3.262 45.513", "Si 5.835 0.998 43.908", "Si 3.915 4.938 38.851", "Ni 5.806 1.040 46.246", "Si 5.788 1.079 48.577", "Si -1.886 5.492 47.018", "Ni 3.860 2.198 49.330", "Si 3.862 2.220 51.662", "Si -3.842 6.645 50.131", "Ni 1.937 3.331 52.422", "Si 5.787 1.108 53.181", "Ni 3.892 4.386 46.249", "Si 3.864 4.418 48.579", "Si 0.038 2.150 47.010", "Ni 1.935 5.531 49.336", "Si 1.937 5.554 51.662", "Si -1.915 3.311 50.130", "Ni 0.012 6.665 52.422", "Si 3.862 4.442 53.181", "Ni 1.973 1.037 46.247", "Si 1.942 1.079 48.577", "Si 1.962 5.491 47.017", "Ni 0.010 2.193 49.330", "Si 0.013 2.220 51.662", "Si 0.009 6.646 50.131", "Ni -1.912 3.331 52.422", "Si 1.937 1.108 53.181", "Ni 0.040 4.373 46.272", "Si 0.014 4.415 48.590", "Si 3.886 2.161 47.009", "Ni -1.917 5.532 49.336", "Si -1.912 5.554 51.662", "Si 1.933 3.310 50.129", "Ni -3.837 6.665 52.422", "Si 0.012 4.442 53.181", "Cl 3.899 2.803 38.384"]}, "notes_on_the_results": {"warnings": ["At the interface r²SCAN puts Cl 0.81 eV lower in place of Si, so the main values aren't those of its lowest site.", "On some of the other sites r²SCAN's Fermi level reaches a band edge, which limits their shifts.", "Inside NiSi₂, r²SCAN puts Cl 2.28 eV lower in place of Si, so the main value from there isn't counted from its lowest site.", "Inside Si, a form with Cl in place of Si was set aside, in which an atom beside Cl bonds to one beside its copy in the next cell, as only a dense sheet allows. In this cell r²SCAN puts it 0.72 eV under the lowest site that is listed there, on the relaxations' k-mesh."]}, "run_times": ["r²SCAN relaxation in our DFT code, 70 runs (144 to 145 atoms): 100 to 1,149 s each on 16 vCPUs (AMD EPYC, Intel Xeon).", "search of the dopant's sites with the learned potential PET-MAD (144 atoms): 395 s on 16 vCPUs (Intel Xeon).", "r²SCAN single point in our DFT code, 23 runs (2 to 145 atoms): 3 to 419 s each on 16 vCPUs (AMD EPYC).", "HSE06 single point in our DFT code, 10 runs (144 to 145 atoms): 217 to 373 s each on 32 vCPUs (AMD EPYC).", "HSE06 single point in our DFT code (2 atoms): 7 s on 16 vCPUs (AMD EPYC).", "r²SCAN relaxation in our DFT code, 4 runs (576 to 577 atoms): 647 to 1,633 s each on 60 vCPUs (Intel Xeon).", "r²SCAN single point in our DFT code, 4 runs (576 to 577 atoms): 704 to 1,064 s each on 60 vCPUs (Intel Xeon).", "r²SCAN band edges of a bulk crystal in our DFT code, 2 runs (2 atoms): 5 s each on 16 vCPUs (AMD EPYC).", "HSE06 band edges of a bulk crystal in our DFT code (2 atoms): 7 s on 16 vCPUs (AMD EPYC)."]}